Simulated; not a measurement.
{"formula": "SiAsS3", "space_group": "C2/m", "property": "Seebeck coefficient against doping and temperature", "of": {"carriers": "holes"}, "method": {"name": "Boltzmann equation at a constant relaxation time, on HSE06's bands with spin–orbit coupling, as our own script fitted them to its levels and r²SCAN's", "program": "The DFT code and BoltzTraP2 26.3.1", "known_error": "In our only tests with gaps over 1 eV in r²SCAN, on three oxides and TiCoSb, whose gaps reach 2.2 eV, it fell short of all 14 measured coefficients, typically by a third. Our checks add no k-points between the lines that a note describes, so a value can occasionally be off by several times what they show, above all where many bands cross near an edge, as in a supercell."}, "notes": ["Each mass is that of one parabolic band with as many holes and the same conductivity or Seebeck coefficient.", "The values without an axis are for grains of all orientations side by side. In so low a symmetry the axes are the conductivity's principal ones, which are found anew at each doping and temperature.", "While one sign of carrier conducts, the coefficient depends on how the relaxation time changes with energy, and not on its length. The second set of values has scattering in proportion to the density of states, which in doped crystals missed measurements by more, nearly always falling short, and sometimes had the wrong sign.", "The highest power factor is sought among the dopings of 10¹⁷ to 10²¹ per cm³ that give the coefficient the carriers' own sign, and leave the Fermi level within 0.5 eV of the gap.", "Doping only moves the Fermi level in the static crystal's bands, which is crude at 10²¹ per cm³. Phonon drag and polarons are left out, and whether the crystal can be so doped or so heated isn't calculated.", "The remaining notes are on the crystal's structure and ground state.", "The gap in r²SCAN+rVV10 is typically 20 to 30% too narrow, by our tests."], "values": {"net_doping_per_cm3": [1e+18, 1e+19, 1e+20, 1e+21], "seebeck_coefficient_microvolt_per_K": {"300 K": [613, 415, 224, 66], "600 K": [693, 495, 298, 114], "900 K": [734, 536, 338, 147]}, "seebeck_coefficient_with_scattering_by_density_of_states_microvolt_per_K": {"300 K": [565, 367, 181, 53], "600 K": [658, 460, 266, 94], "900 K": [704, 506, 309, 122]}, "seebeck_coefficient_by_axis_microvolt_per_K": {"best conducting": {"300 K": [614, 417, 228, 75], "600 K": [704, 506, 310, 126], "900 K": [749, 550, 353, 161]}, "second": {"300 K": [602, 404, 210, 40], "600 K": [665, 467, 269, 78], "900 K": [697, 498, 300, 105]}, "third": {"300 K": [629, 431, 234, 66], "600 K": [696, 498, 300, 109], "900 K": [729, 531, 332, 131]}}, "conductivity_over_relaxation_time_1e18_per_ohm_m_s": {"300 K": [0.023, 0.23, 2.2, 20], "600 K": [0.021, 0.21, 2.0, 19], "900 K": [0.019, 0.19, 1.9, 17]}, "conductivity_over_relaxation_time_by_axis_1e18_per_ohm_m_s": {"best conducting": {"300 K": [0.038, 0.38, 3.7, 37], "600 K": [0.037, 0.37, 3.6, 36], "900 K": [0.036, 0.36, 3.6, 35]}, "second": {"300 K": [0.02, 0.2, 1.9, 13], "600 K": [0.016, 0.16, 1.5, 11], "900 K": [0.012, 0.12, 1.2, 9.3]}, "third": {"300 K": [0.0097, 0.097, 0.99, 9.2], "600 K": [0.0094, 0.094, 0.94, 8.6], "900 K": [0.0086, 0.086, 0.85, 7.7]}}, "fermi_level_below_the_valence_band_top_eV": {"300 K": [-0.12, -0.06, 0.01, 0.13], "600 K": [-0.3, -0.18, -0.05, 0.12], "900 K": [-0.49, -0.31, -0.13, 0.1]}, "conductivity_mass_in_electron_masses": {"300 K": [1.2, 1.2, 1.3, 1.4], "600 K": [1.4, 1.4, 1.4, 1.5], "900 K": [1.5, 1.5, 1.5, 1.6]}, "seebeck_mass_in_electron_masses": {"300 K": [2.5, 2.5, 2.5, 2.2], "600 K": [2.3, 2.3, 2.3, 2.1], "900 K": [2.2, 2.2, 2.1, 2.0]}, "highest_power_factor_over_relaxation_time_1e10_W_per_m_K2_s": {"300 K": 13, "600 K": 27, "900 K": 38}, "doping_at_that_power_factor_per_cm3": {"300 K": 3e+20, "600 K": 5e+20, "900 K": 7e+20}, "seebeck_coefficient_at_that_power_factor_microvolt_per_K": {"300 K": 149, "600 K": 166, "900 K": 171}, "gap_of_these_bands_eV": 2.36}, "structure": {"cell": {"a": 13.518, "b": 3.459, "c": 9.608, "beta": 96.92}, "sites": [["Si", "4i", 0.0934, 0, 0.3086], ["As", "4i", 0.4088, 0, 0.0438], ["S", "4i", 0.0616, 0, 0.7626], ["S", "4i", 0.1726, 0, 0.1316], ["S", "4i", 0.3669, 0, 0.5594]], "relaxed_in": "r²SCAN+rVV10", "starting_structure": "a calculated one from the Alexandria database"}, "ground_state": {"method": "r²SCAN+rVV10", "program": "dft", "energy_above_hull_meV_per_atom": 97, "magnetic_order": "none"}, "notes_on_the_results": {"notes": ["The bands are r²SCAN's, corrected by a fit to HSE06's own levels at 50 k-points. Near the edges the fit misses a point that is left out of it by about 6 meV, on average.", "The bands have a gap of 2.36 eV, against a gap of 1.90 eV in r²SCAN with spin–orbit coupling.", "Within 0.3 eV of their top, the valence bands have maxima at a point near k = (0.01, 0.1, −0.5) (2 valleys) and at a point near k = (0, 0.07, 0.5) (2 valleys, 0.25 eV lower). Here k is in the reciprocal axes of the conventional cell. Valleys with a barrier of under 15 meV between them count as one. Where two bands cross, the interpolation can make the crossing look like a valley.", "The sums count the calculated bands' states within 1.2 eV of the band edges, with BoltzTraP2's limit on the Fermi function's argument (fd._FD_XMAX) set to 60. For the second set, our script finds the mean squared velocity at each energy in bins of 0.005 meV, on up to eight randomly shifted k-meshes.", "BoltzTraP2 interpolated the bands from 1,817 k-points that symmetry leaves distinct, and misses further points near the edges by about 1 meV. The crystal's lattice planes lie up to 9.5 Å apart, so each k-point near a band edge was put on a line of 16 across the zone, at right angles to those planes. As a check, the sums were repeated with lines of half as many, and with a Fourier series that is smoother from one line to the next, each time with other random shifts. That changes the given tables of Seebeck coefficients and conductivities by 1% or less, with a coefficient's size taken as at least 86 μV/K and at most 500."]}, "run_times": {"this_property": ["r²SCAN single point, 2 runs (10 atoms): 8 s (60 k-points) and 20 s (180 k-points) on 4 vCPUs.", "r²SCAN single point with band energies (10 atoms, 60 k-points, bands at 89 k-points): 7 s on 16 vCPUs (AMD EPYC).", "r²SCAN single point with band energies, 3 runs (10 atoms, 60 k-points): from 10 s (bands at 30 k-points) to 18 s (bands at 59 k-points) on 4 vCPUs, summing to 39 s.", "r²SCAN+SOC single point with band energies, 8 runs (10 atoms, 60 k-points): from 8 s (bands at 9 k-points) to 29 s (bands at 120 k-points) on 16 vCPUs (AMD EPYC), summing to 2.5 min.", "Gaussian-process model of a hybrid's correction to the bands, 3 runs: 2 s each on 4 vCPUs (AMD EPYC), summing to 6 s.", "HSE06+SOC single point with band energies, 2 runs (10 atoms, 25 k-points, light settings): 56 s (bands at 18 k-points) and 90 s (bands at 23 k-points) on 16 vCPUs (AMD EPYC).", "r²SCAN+SOC single point with band energies, 8 runs (10 atoms, 60 k-points): from 50 s to 1.9 min (both of those: bands at 166 k-points) on 16 vCPUs (Intel Xeon), summing to 9.4 min.", "BoltzTraP2, band interpolation and Boltzmann transport, 3 runs (10 atoms, 8 bands): from 15 s (919 irreducible k-points) to 31 s (1,817 irreducible k-points) on 4 vCPUs (AMD EPYC), summing to 70 s.", "BoltzTraP2, band interpolation and search for valleys (10 atoms, 8 bands, 497 irreducible k-points): 5 s on 4 vCPUs (AMD EPYC).", "Together these used 4.0 vCPU-hours."]}}